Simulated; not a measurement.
{"fragment": "NH3", "formula": "H3N", "face": "tetragonal MoSi₂(112)", "about": "Part of a network of reactions for the thermal atomic layer deposition of MoSi2 on itself. The slab was cut from the crystal at rev-vdW-DF2's lattice (a = 3.215, c = 7.867 Å), and is 8.3 Å thick, with its lowest 57% of atoms held and Si outermost. In rev-vdW-DF2 it had the lowest surface energy of 19 endings of 9 low-index faces that aren't polar, each in its smallest cell, at chemical potentials midway between those of the film's equilibria with its two neighbouring solids. In rev-vdW-DF2's tests of this slab with Cl, CO and an adatom, a finer k-mesh than the energies' moved an energy of adsorption by up to 0.02 eV (1.8%), a wider cell (where the site was the same) by 0.03 eV (2.3%), and more held layers by 0.09 eV (7.4%), where the percentages are of those energies' mean size. Its outer atoms shift off their symmetric places, in patterns that lie within 0.02 eV a cell of one another. The film is taken to be this form of the crystal, though it may grow in another, or be amorphous.", "method": "Plane-wave PAW DFT. rev-vdW-DF2 made the structures and vibrations, from starts that learned potentials proposed, and r²SCAN+rVV10, optB88-vdW and RPBE are single points on those structures. optB88-vdW is close kin to rev-vdW-DF2, so their agreement shows little, and RPBE has no dispersion, so it binds large fragments too weakly. A star marks what is adsorbed. Each fragment is alone in its cell on a clean face, where a film that grows is crowded and rough. Energies are electronic, with no zero-point energy unless they say so. The slab is Mo24Si60, with its lowest 48 atoms held, in a cell of 1.24 nm² by 25 Å, with a dipole correction. Its k-mesh is 2×2 shifted for structures and 3×3 for energies, which are extrapolated from a Gaussian smearing of 0.2 eV. Each energy had a search for lower electronic states. rev-vdW-DF2's also tested for a magnet, and the other methods have spin only where it found one. Free molecules and solids were relaxed in rev-vdW-DF2 too, in cells and meshes of their own, and each method has one cutoff for them and the slab. Atoms count as bonded within 1.22 times the sum of their covalent radii plus 0.1 Å, and hollows of different stacking aren't told apart. Wavenumbers are with the slab held still, so by the reduced mass the stretch of a bond to one of its atoms is too low, by up to about half where that atom is much the lighter.", "search": "The learned potential PET-MAD relaxed 32 starts, which were made by docking it at random sites. It then tried 16 changes to the lowest. Another learned potential relaxed 96 more starts. DFT relaxed 3 of the proposed structures.", "known_errors": ["Against 9 binding energies of H, O and small molecules on Ru, Rh and Ir, derived from measurements, the mean absolute error was 0.33 eV (29% of the mean size) in rev-vdW-DF2, 0.49 (43%) in r²SCAN+rVV10, 0.33 (29%) in optB88-vdW and 0.29 (25%) in RPBE. In rev-vdW-DF2, all of them were too strong. RPBE's error is mostly that of NH₃ and two alkanes, which it binds too weakly or not at all. In rev-vdW-DF2, 7 differences between them of over 0.2 eV (0.61 on average) were 25% off, and 100% had the right sign. So rev-vdW-DF2 missed our pass mark (0.2 eV and 25%, with differences under 50% off and 85% right in sign). Trends between faces are barely tested. No measured case had a halogen, a precursor or a large ligand, or was on Mo or a compound.", "A random 75 early fragments were searched again, about three times as hard and from another seed. In rev-vdW-DF2 that found a state over 0.1 eV lower (3% of a mean formation energy) in 6 of them, by at most 0.8 eV. The larger ones among them had had about 50 to 65 starts on PET-MAD, where later ones have 112."], "adsorption_energy_eV": {"reaction": "NH3(g) → NH3*", "rev-vdW-DF2": -0.94, "r²SCAN+rVV10": -1.09, "optB88-vdW": -0.91, "RPBE": -0.59, "range": "0.50 eV, 57% of their mean size (0.18 eV without RPBE)", "signs": "agree"}, "desorption": {"about": "Whole, by detailed balance with an ideal gas, assuming that every collision sticks with no barrier, on 15 sites a nm². It may react sooner. The adsorbate's atoms vibrate harmonically on a rigid slab, with imaginary modes and those under 50 cm⁻¹ raised to that, which understates the entropy of what is loosely bound.", "°C": [200, 300, 400], "rev-vdW-DF2_zero_point_change_on_adsorbing_eV": 0.11, "free_energy_of_adsorption_at_10_Pa_eV": {"rev-vdW-DF2": [0.21, 0.43, 0.64], "r²SCAN+rVV10": [0.06, 0.28, 0.5], "optB88-vdW": [0.23, 0.45, 0.67], "RPBE": [0.56, 0.78, 0.99]}, "log10_rate_constant_per_s": {"rev-vdW-DF2": [6.5, 8.0, 9.0], "r²SCAN+rVV10": [4.9, 6.7, 8.0], "optB88-vdW": [6.8, 8.2, 9.2], "RPBE": [10.2, 11.1, 11.7], "range": [5.3, 4.4, 3.7], "range_without_RPBE": [1.9, 1.5, 1.2]}}, "in_rev-vdW-DF2": {"bonded": "N to 1 Si", "bonds_to_the_slab_Å": {"N1–Si(s)": [2.02]}, "own_bonds_Å": {"N1–H2": 1.03, "N1–H3": 1.03, "N1–H4": 1.03}, "bader_charge_e": 0.03, "bader_charges_e": {"N1": -1.19, "H2": 0.41, "H3": 0.41, "H4": 0.4}, "work_function_eV": {"clean": 4.58, "with_it": 3.56}, "largest_move_of_a_slab_atom_Å": 0.06, "wavenumbers_cm-1": "91 93 118 310 663 666 1209 1570 1576 3287 3406 3418", "poses_and_their_eV_above_it_on_the_structures_mesh": [["N to 1 Si", 0.0], ["N to 1 Si", 0.31]], "structure_Å": "N1 0.00 0.00 1.99; H2 -0.66 -0.74 2.27; H3 -0.38 0.91 2.28; H4 0.90 -0.15 2.47; Si(s) 0.23 0.00 -0.01"}, "run_times": ["a search for a fragment's poses with the learned potential PET-MAD (88 atoms): 139 s on 16 vCPUs (AMD EPYC).", "relaxations with a learned potential, and not DFT (88 atoms): 15 s on one shared H100.", "rev-vdW-DF2 relaxation of a slab, 4 runs (84 to 88 atoms): 23 to 179 s each on 16 vCPUs (AMD EPYC).", "rev-vdW-DF2 single point on a slab, with a search for lower electronic states, 3 runs (84 to 88 atoms): 16 to 273 s each on 16 vCPUs (AMD EPYC).", "r²SCAN+rVV10 single point on a slab, with a search for lower electronic states, 2 runs (84 to 88 atoms): 92 to 143 s each on 16 vCPUs (AMD EPYC).", "optB88-vdW single point on a slab, with a search for lower electronic states, 2 runs (84 to 88 atoms): 29 to 48 s each on 16 vCPUs (AMD EPYC).", "RPBE single point on a slab, with a search for lower electronic states, 2 runs (84 to 88 atoms): 39 to 41 s each on 16 vCPUs (AMD EPYC).", "rev-vdW-DF2 force constants of an adsorbate by finite differences in the DFT code (88 atoms): 540 s on 16 vCPUs (AMD EPYC)."]}